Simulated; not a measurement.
{"step": "Ta(NH2)I5* → Ta(NH2)I4* + I*", "face": "ε-TaN(10-11)", "about": "Part of a network of reactions for the thermal atomic layer deposition of TaN on itself. The slab was cut from the crystal at rev-vdW-DF2's lattice (a = 5.210, c = 2.913 Å), and is 9.2 Å thick, with its lowest 58% of atoms held and N outermost. In rev-vdW-DF2 it had the lowest surface energy of 12 endings with the film's own formula, of 4 low-index faces that aren't polar, each in its smallest cell. In rev-vdW-DF2's tests of this slab with Cl, CO and an adatom, a finer k-mesh than the energies' moved an energy of adsorption by up to 0.02 eV (0.7%), a wider cell (where the site was the same) by 0.006 eV (0.3%), and more held layers by 0.03 eV (1.1%), where the percentages are of those energies' mean size. Vibrations are taken on a rigid slab, so by the reduced mass the stretch of a bond to one of its N, other than H's, can be a quarter or more too low. The film is taken to be this form of the crystal, though it may grow in another, or be amorphous.", "method": "Plane-wave PAW DFT in our DFT code. rev-vdW-DF2 made the structures and vibrations, from starts that learned potentials proposed, and r²SCAN+rVV10, optB88-vdW and RPBE are single points on those structures. optB88-vdW is close kin to rev-vdW-DF2, so their agreement shows little, and RPBE has no dispersion, so it binds large fragments too weakly. A star marks what is adsorbed. Each fragment is alone in its cell on a clean face, where a film that grows is crowded and rough. Energies are electronic, with no zero-point energy unless they say so. The slab is Ta48N48, with its lowest 56 atoms held, in a cell of 1.12 nm² by 27.5 Å, with a dipole correction. Its k-mesh is 2×2 shifted for structures and 3×3 shifted for energies, which are extrapolated from a Gaussian smearing of 0.2 eV. Each energy had a search for lower electronic states. rev-vdW-DF2's also tested for a magnet, and the other methods have spin only where it found one. Wavenumbers are with the slab held still, so by the reduced mass the stretch of a bond to one of its atoms is too low, by up to about half where that atom is much the lighter. Reactants and products are each at their lowest found, and apart, from runs that aren't among those timed here. Atoms count as bonded within 1.22 times the sum of their covalent radii plus 0.1 Å, and hollows of different stacking aren't told apart.", "search": "The learned potential PET-MAD began 18 scans and 40 guesses with the bonds half made, and refined the lowest, which it also tried at 24 other places. Another learned potential climbed from 32 copies of the lowest tops. DFT tried 3 of the lowest paths, and a lower one may exist. Moves between sites and conformers are taken to be faster than the step. One calculator jumped between all these structures, which is the likely cause of any warning on its trajectory's energy.", "known_errors": ["Against 15 barriers of small molecules on Ru, Rh, Ir and NiAl, derived from measurements (three are those of functionals that match molecular beams, one of them RPBE), the mean absolute error was 0.41 eV (46% of the mean size) in rev-vdW-DF2, 0.50 (55%) in r²SCAN+rVV10, 0.35 (39%) in optB88-vdW and 0.16 (18%) in RPBE. On average rev-vdW-DF2 put the 7 from the gas 0.56 eV (77%) too low, the 5 splittings on the surface 0.29 eV (31%) too low and the 3 recombinations 0.28 eV (22%) too high. In rev-vdW-DF2, 29 differences between them of over 0.2 eV (0.87 on average) were 58% off, and 86% had the right sign. So rev-vdW-DF2 missed our pass mark (0.2 eV and 25%, with differences under 50% off and 85% right in sign). RPBE met it. Trends between faces are barely tested. No measured case had a halogen, a precursor or a large ligand, or was on Mo or a silicide.", "In all 26 whole reactions that were checked against tabulated enthalpies (of metal halides, carbonyls and RuO₄), all four methods put the way from the gaseous precursor to the film too far uphill, by a mean 1.6 to 1.9 eV a molecule (47% to 57% of the mean size). Their spread doesn't show this error, and how it's shared among the steps is unknown.", "A random 162 steps were searched again on PET-MAD alone, about three times as hard and from another seed. In rev-vdW-DF2 its top was over 0.1 eV lower (about 14% of a typical barrier) in 24, and that much higher in 11. Only 10 of the lower ones were converged saddles that lead to the products, and those were at most 0.5 eV lower.", "As a test of the program alone, VASP made r²SCAN+rVV10 single points on the same structures for 1099 steps of smaller fragments without spin. Its barriers differed from our DFT code's by a mean 0.004 eV (0.6% of their mean size), and by at most 0.03."], "outcome": "On the lowest proposed path DFT found no saddle, and its start relaxed straight to the products. The top is no stationary point: DFT relaxed it with its reacting coordinates held where PET-MAD's path was highest, and with springs on any other bond within the adsorbate that was about to part.", "top_above_the_reactants_eV": {"rev-vdW-DF2": 0.03, "r²SCAN+rVV10": 0.02, "optB88-vdW": 0.02, "RPBE": 0.0, "range": "0.03 eV, of values near zero (0.01 eV without RPBE)"}, "reaction_energy_eV": {"rev-vdW-DF2": -3.73, "r²SCAN+rVV10": -3.76, "optB88-vdW": -3.64, "RPBE": -3.02, "range": "0.74 eV, 21% of their mean size (0.12 eV without RPBE)", "signs": "agree"}, "rates": {"about": "By transition-state theory, at kT/h over the highest in free energy of the top and the two sides, with no tunnelling, diffusion or count of equivalent paths. Where two fragments meet, a constant is per site, and is to be multiplied by both coverages. The adsorbate's atoms vibrate harmonically on a rigid slab, with imaginary modes and those under 50 cm⁻¹ raised to that, which understates the entropy of what is loosely bound.", "°C": [200, 300, 400], "forward": {"rev-vdW-DF2_zero_point_change_to_the_top_eV": 0.0, "rev-vdW-DF2_prefactor_over_the_top_at_300_°C_per_s": "1.7e+12", "log10_rate_constant_per_s": {"rev-vdW-DF2": [11.9, 12.0, 12.0], "r²SCAN+rVV10": [12.0, 12.0, 12.1], "optB88-vdW": [12.0, 12.1, 12.1], "RPBE": [12.3, 12.3, 12.3], "range": [0.4, 0.3, 0.3], "range_without_RPBE": [0.1, 0.1, 0.1]}}, "backward": {"rev-vdW-DF2_zero_point_change_to_the_top_eV": -0.04, "rev-vdW-DF2_prefactor_over_the_top_at_300_°C_per_s": "2.7e+13", "log10_rate_constant_per_s": {"rev-vdW-DF2": [-26.2, -19.3, -14.4], "r²SCAN+rVV10": [-26.5, -19.5, -14.5], "optB88-vdW": [-25.2, -18.4, -13.6], "RPBE": [-18.4, -12.8, -8.8], "range": [8.1, 6.7, 5.7], "range_without_RPBE": [1.3, 1.1, 0.9]}}}, "in_rev-vdW-DF2": {"apart": {"Ta(NH2)I5*": "I to 3 Ta; I to 1 Ta; I to 2 Ta", "Ta(NH2)I4*": "Ta to 1 N and 3 Ta; I to 2 Ta (×2); I to 1 Ta; N to 1 Ta", "I*": "I to 2 Ta"}, "along_the_path": {"top": {"eV_against_the_top_on_the_structures_mesh": 0.0, "parting_Ta1–I5_Å": 3.49, "bonded": "I to 2 Ta (×2); I to 1 Ta"}, "after": {"eV_against_the_top_on_the_structures_mesh": -0.19, "parting_Ta1–I5_Å": 5.17, "bonded": "I to 3 Ta; I to 1 Ta; I to 2 Ta"}}, "at_the_top": {"bonds_to_the_slab_Å": {"I2–Ta(s)": [2.88, 3.28], "I4–Ta(s)": [2.87], "I5–Ta(s)": [2.84, 3.11]}, "own_bonds_Å": {"Ta1–I2": 3.01, "Ta1–I3": 2.68, "Ta1–I4": 2.93, "Ta1–I5": 3.49, "Ta1–I6": 2.68, "Ta1–N7": 1.94, "N7–H8": 1.02, "N7–H9": 1.02}, "bader_charge_e": -1.06, "bader_charges_e": {"Ta1": 1.7, "I2": -0.52, "I3": -0.42, "I4": -0.49, "I5": -0.49, "I6": -0.42, "N7": -1.16, "H8": 0.38, "H9": 0.37}, "work_function_eV": {"clean": 4.28, "with_it": 4.31}, "d_band_centre_of_the_bonded_atoms_when_clean_eV": 0.88, "moment_of_the_cell_μB": 1.1, "largest_move_of_a_slab_atom_Å": 0.09, "wavenumbers_cm-1": "11i 15 19 24 32 38 45 48 54 61 64 78 92 108 119 121 143 174 181 196 296 580 665 676 1506 3364 3445", "structure_Å": "Ta1 0.00 0.00 3.44; I2 1.83 1.67 1.73; I3 -1.22 -1.67 5.15; I4 1.30 -2.30 2.17; I5 -2.80 -1.00 1.60; I6 -1.57 2.17 3.63; N7 1.44 0.36 4.70; H8 1.42 -0.01 5.65; H9 2.28 0.91 4.55; Ta(s) 0.05 0.77 -0.88; Ta(s) 2.27 3.41 -0.53; Ta(s) 2.28 -1.84 -0.48; Ta(s) -1.83 -1.88 -1.23; Ta(s) -3.14 0.85 -0.52"}}, "notes": ["Another path has a saddle in rev-vdW-DF2, at +0.00 eV from this top."], "run_times": ["a search for a fragment's poses with the learned potential PET-MAD (105 atoms): 875 s on 16 vCPUs (AMD EPYC).", "a search for a step's saddles with the learned potential PET-MAD (105 atoms): 1,547 s on 16 vCPUs (AMD EPYC).", "rev-vdW-DF2 search for a saddle and its ends in our DFT code, with the learned potential PET-MAD choosing the steps, 2 runs (105 atoms): 636 to 4,174 s each on 16 vCPUs (AMD EPYC).", "rev-vdW-DF2 relaxation of a slab in our DFT code (96 atoms): 72 s on 16 vCPUs (AMD EPYC).", "rev-vdW-DF2 single point on a slab in our DFT code, with a search for lower electronic states, 2 runs (96 atoms): 88 to 674 s each on 16 vCPUs (AMD EPYC, Intel Xeon).", "r²SCAN+rVV10 single point on a slab in our DFT code, with a search for lower electronic states (96 atoms): 280 s on 16 vCPUs (AMD EPYC).", "optB88-vdW single point on a slab in our DFT code, with a search for lower electronic states (96 atoms): 127 s on 16 vCPUs (Intel Xeon).", "RPBE single point on a slab in our DFT code, with a search for lower electronic states (96 atoms): 103 s on 16 vCPUs (Intel Xeon).", "searches for saddles and their ends with a learned potential, and not DFT (105 atoms): 55 s on one shared H100.", "rev-vdW-DF2 single point on a slab in our DFT code, with a search for lower electronic states (105 atoms): 339 s on 32 vCPUs (AMD EPYC).", "r²SCAN+rVV10 single point on a slab in our DFT code, with a search for lower electronic states (105 atoms): 2,302 s on 32 vCPUs (Intel Xeon).", "optB88-vdW single point on a slab in our DFT code, with a search for lower electronic states (105 atoms): 646 s on 32 vCPUs (Intel Xeon).", "RPBE single point on a slab in our DFT code, with a search for lower electronic states (105 atoms): 316 s on 32 vCPUs (AMD EPYC).", "rev-vdW-DF2 force constants of an adsorbate by finite differences in our DFT code, 2 runs (105 atoms): 986 to 1,387 s each on 16 vCPUs (AMD EPYC)."]}